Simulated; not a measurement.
{"formula": "K3CuCl5", "space_group": "Ibam", "property": "effective masses", "method": {"name": "r²SCAN+rVV10 without spin–orbit coupling or phonons, as the bare bands' conductivity masses, averaged over each edge's carriers at 300 K", "program": "The DFT code and BoltzTraP2 26.3.1"}, "notes": ["A carrier's mass is the harmonic mean over directions.", "The distance to the next band is the least at one k-point, among the states within 0.1 eV of the edge.", "A density-of-states mass is that of one band with both spins which would hold as many carriers.", "The moments are held in their order, which a real crystal may have lost at 300 K. Another order, even of nearly the same energy, can halve or double a heavy mass.", "Values are capped at 50 mₑ. A heavier mass is only rough, and the interpolation's noise can make it far too light.", "Coordinates of k are in the reciprocal axes of the conventional cell.", "The remaining notes are on the crystal's structure and ground state.", "Without a U, the gap in r²SCAN+rVV10 of a compound with moments on an open d shell can be several times too narrow.", "r²SCAN+rVV10 can choose the wrong magnetic order, or give one to a crystal that really has none."], "caution": "Some of these results are doubtful; see the notes after them.", "values": {"electron_mass_mₑ": 35, "electron_masses_by_direction_mₑ": {"along a": 23, "along c": 24, "along b": "over 50"}, "electron_density_of_states_mass_mₑ": 13, "effective_density_of_conduction_states_at_300_K_per_cm3": 1.1e+21, "conduction_bottom_at": "zone-boundary point k = (0.5, 0.5, 0)", "distance_to_the_next_conduction_band_of_its_spin_eV": 0.0, "distance_to_the_conduction_bottom_of_the_other_spin_eV": 4.35, "hole_mass_mₑ": 3.9, "hole_masses_by_direction_mₑ": {"along b": 2.3, "along c": 3.1, "along a": "over 50"}, "hole_density_of_states_mass_mₑ": 4.2, "effective_density_of_valence_states_at_300_K_per_cm3": 2.2e+20, "valence_top_at": "Γ", "distance_to_the_next_valence_band_of_its_spin_eV": 0.0, "distance_to_the_valence_top_of_the_other_spin_eV": 0.15}, "structure": {"cell": {"a": 8.071, "b": 8.436, "c": 14.087}, "sites": [["K", "4a", 0, 0, 0.25], ["K", "8j", 0.1635, 0.3398, 0], ["Cu", "4b", 0.5, 0, 0.25], ["Cl", "4c", 0, 0, 0], ["Cl", "16k", 0.1275, 0.3379, 0.3512]], "relaxed_in": "r²SCAN+rVV10", "starting_structure": "a calculated one from the Alexandria database"}, "ground_state": {"method": "r²SCAN+rVV10", "program": "dft", "energy_above_hull_meV_per_atom": 31, "magnetic_order": "ferromagnetic", "kind_of_order_is_decided_in_this_method": false}, "notes_on_the_results": {"notes": ["Electrons, whose edge lies at the zone-boundary point k = (0.5, 0.5, 0): 23.3 mₑ along a, 24.5 along c and 500 along b, with a harmonic mean of 34.9. Their density-of-states mass, that of one band with both spins which would hold as many carriers as all their valleys do, is 12.5 mₑ. At the edge's own wavevector, the next band of its spin lies 0.06 eV higher. Among the states within 0.1 eV of the edge, that vertical distance falls to zero. The other spin's edge lies about 4.35 eV higher.", "Holes, whose edge lies at Γ: 2.33 mₑ along b, 3.08 along c and 130 along a, with a harmonic mean of 3.94. Their density-of-states mass, that of one band with both spins which would hold as many carriers as all their valleys do, is 4.21 mₑ. At the edge's own wavevector, the next band of its spin lies 0.11 eV lower. Among the states within 0.1 eV of the edge, that vertical distance falls to zero. The other spin's edge lies about 0.15 eV lower.", "HSE06 puts the conduction bottom near k = (0.42, 0, 0), so the electrons' masses may differ from these.", "The gap of these bands, 0.64 eV, is well under HSE06's, 2.25, but HSE06 can overstate the gaps of such compounds, so either may be the nearer.", "The remaining notes are on the crystal's structure and ground state.", "The crystal's relaxation began in space group I4/mcm with 18 atoms in the primitive cell, and didn't keep that symmetry.", "The magnetic order is undecided, since the lowest states are too close to rank with confidence."], "on_the_method": {"known_error": "We have no test on magnets or on bands as narrow as its electrons' and holes', whose masses depend strongly on the functional, and whose real carriers often hop as small polarons."}}, "run_times": {"this_property": ["r²SCAN+rVV10 single point with band energies, 6 runs (18 atoms, 75 k-points, spin-polarised): from 22 s (bands at 27 k-points) to 3.0 min (bands at 320 k-points) on 16 vCPUs (Intel Xeon), summing to 7.6 min.", "BoltzTraP2, band interpolation and Boltzmann transport (18 atoms, 15 bands, 520 irreducible k-points): 14 s on 4 vCPUs (AMD EPYC).", "Together these used 2.0 vCPU-hours."]}}